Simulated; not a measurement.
{"formula": "K3Na3NiF8", "space_group": "R-3m", "property": "effective masses", "method": {"name": "r²SCAN+U without spin–orbit coupling or phonons, as the bare bands' conductivity masses, averaged over each edge's carriers at 300 K", "program": "The DFT code and BoltzTraP2 26.3.1"}, "notes": ["A carrier's mass is the harmonic mean over directions.", "The distance to the next band is the least at one k-point, among the states within 0.1 eV of the edge.", "A density-of-states mass is that of one band with both spins which would hold as many carriers.", "The moments are held in their order, which a real crystal may have lost at 300 K. Another order, even of nearly the same energy, can halve or double a heavy mass.", "Values are capped at 50 mₑ. A heavier mass is only rough, and the interpolation's noise can make it far too light.", "These masses can depend strongly on the U, and with the same U two codes differed by a quarter in one of our tests. Real carriers in such a crystal may hop as small polarons, which are left out.", "Coordinates of k are in the reciprocal axes of the conventional cell.", "The remaining notes are on the crystal's structure and ground state.", "In our tests on five chlorides and bromides, the gap in r²SCAN with a U was up to 1.5 eV too narrow. We have tested no fluoride, whose gap may be several eV too narrow.", "r²SCAN+U can choose the wrong magnetic order, or give one to a crystal that really has none."], "caution": "Some of these results are doubtful; see the notes after them.", "structure": {"cell": {"a": 6.708, "c": 17.841}, "sites": [["K", "9d", 0.5, 0, 0.5], ["Na", "9e", 0.5, 0, 0], ["Ni", "3a", 0, 0, 0], ["F", "6c", 0, 0, 0.2627], ["F", "18h", 0.1463, 0.8537, 0.0631]], "relaxed_in": "r²SCAN+U (U = 2.4 eV on Ni)", "starting_structure": "a calculated one from the Alexandria database"}, "values": {"electron_mass_mₑ": 5.4, "electron_masses_by_direction_mₑ": {"in the ab plane": 5.3, "along c": 5.7}, "electron_density_of_states_mass_mₑ": 5.6, "effective_density_of_conduction_states_at_300_K_per_cm3": 3.4e+20, "conduction_bottom_at": "zone-boundary point k = (0, 0.5, 1)", "distance_to_the_next_conduction_band_of_its_spin_eV": 0.06, "distance_to_the_conduction_bottom_of_the_other_spin_eV": 0.01, "hole_mass_mₑ": "over 50", "hole_masses_by_direction_mₑ": {"in the ab plane": "over 50", "along c": 37}, "hole_density_of_states_mass_mₑ": 28, "effective_density_of_valence_states_at_300_K_per_cm3": 3.6e+21, "valence_top_at": "zone-boundary point k = (0, 0.5, 1)", "distance_to_the_next_valence_band_of_its_spin_eV": 0.0, "distance_to_the_valence_top_of_the_other_spin_eV": 0.08}, "ground_state": {"method": "r²SCAN+U", "program": "dft", "energy_above_hull_meV_per_atom": 50, "magnetic_order": "ferromagnetic", "kind_of_order_is_decided_in_this_method": false}, "notes_on_the_results": {"notes": ["Holes, whose edge lies at the zone-boundary point k = (0, 0.5, 1): 63 mₑ in the ab plane and 37.2 along c, with a harmonic mean of 51. Their density-of-states mass, that of one band with both spins which would hold as many carriers as all their valleys do, is 27.6 mₑ. At the edge's own wavevector, the next band of its spin lies 0.01 eV lower. Among the states within 0.1 eV of the edge, that vertical distance falls to zero. The other spin's edge lies about 0.08 eV lower.", "HSE06 puts the conduction bottom at Γ, so the electrons' masses may differ from these.", "The remaining notes are on the crystal's structure and ground state.", "The magnetic order is undecided, since the lowest states are too close to rank with confidence."], "on_the_method": {"known_error": "We have no test on magnets or on bands as narrow as its electrons' and holes', whose masses depend strongly on the functional and the U, and whose real carriers often hop as small polarons."}}, "run_times": {"this_property": ["r²SCAN+U single point with band energies, 6 runs (15 atoms, 6×6×6 k-mesh, spin-polarised): from 14 s (bands at 32 k-points) to 45 s (bands at 320 k-points) on 16 vCPUs (Intel Xeon), summing to 2.7 min.", "BoltzTraP2, band interpolation and Boltzmann transport (15 atoms, 9 bands, 236 irreducible k-points): 10 s on 4 vCPUs (AMD EPYC).", "Together these used 44 vCPU-minutes."]}}